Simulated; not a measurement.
{"formula": "FeTe2", "space_group": "Pnnm", "property": "relaxed structure and ground state", "method": {"name": "vdW-DF-cx", "program": "VASP 6.6.1", "in_general": "The crystal is relaxed with density functional theory in VASP, a plane-wave PAW code, using vdW-DF-cx, a nonlocal van der Waals functional, with spin. DFT starts from a learned potential's guess (PET-MAD or PET-OMat) where that lies near the starting structure, and from the starting structure too where the guess goes far. A few collinear magnetic orders are tried wherever a moment survives, and the relaxation keeps the starting symmetry unless such an order lowers it. All this is at 0 K, for perfectly ordered crystals, without zero-point energy, spin–orbit coupling or a Hubbard U. VASP gives the energies, forces and stresses, and our own optimiser moves the atoms and the cell, with the stress corrected for the finite cutoff."}, "values": {"volume_Å3_per_atom": 20.66, "density_g_per_cm3": 8.33, "formation_energy_eV_per_atom": -0.225, "band_gap_eV": 0.0, "magnetic_order": "none"}, "structure": {"cell": {"a": 5.205, "b": 6.193, "c": 3.845}, "sites": [["Fe", "2a", 0, 0, 0], ["Te", "4g", 0.2277, 0.3603, 0]], "relaxed_in": "vdW-DF-cx", "starting_structure": "a calculated one from the Materials Project", "before_relaxation": {"space_group": "Pnnm", "cell": {"a": 5.244, "b": 6.243, "c": 3.874}, "sites": [["Fe", "2a", 0, 0, 0], ["Te", "4g", 0.2243, 0.3628, 0]]}}, "notes_on_the_results": {"notes": ["Relaxed FeTe₂: space group Pnnm, 6 atoms in the primitive cell, 20.66 Å³ per atom, 8.33 g/cm³", "Neighbours: Fe has 6 Te (2 at 2.53 and 4 at 2.54 Å) [FeTe₆ octahedron, angles 82 to 98°]. Te has 3 Fe (1 at 2.53 and 2 at 2.54 Å) and 1 Te at 2.93 Å. The shortest Fe–Fe distance is 3.84 Å.", "Formation energy: −0.225 eV per atom, from ferromagnetic bcc Fe (space group Im-3m) and trigonal Te (space group P3_121).", "Magnetism: no moments. No lower state came from starting with parallel or opposed spins.", "Band gap (vdW-DF-cx): none, or under 0.05 eV, as the valence and conduction bands touch or nearly do. They are at most 0.02 eV apart, and the search goes no further. The density of states at the Fermi level, averaged over about 0.1 eV, is 0.05 per eV per atom."]}, "run_times": {"this_calculation": ["The learned potential PET-OMat, first guess at the structure, which DFT may not use (6 atoms): 9 s on 4 vCPUs (AMD EPYC).", "VASP, vdW-DF-cx single point, 13 runs: from 35 s (6 atoms, 200 k-points, light settings) to 5.4 min (12 atoms, 96 k-points, spin-polarised, light settings) on 16 vCPUs, summing to 24 min.", "The learned potential PET-OMat, finite-difference Hessian to precondition DFT's relaxation (6 atoms): 10 s on 4 vCPUs (Intel Xeon).", "VASP, vdW-DF-cx relaxation (6 atoms, 160 k-points, 4 steps): 1.9 min on 16 vCPUs (Intel Xeon).", "VASP, vdW-DF-cx single point with band energies (6 atoms, 360 k-points, bands at 741 k-points): 3.0 min on 16 vCPUs (Intel Xeon).", "Together these used 7.9 vCPU-hours."]}}